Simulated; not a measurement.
{"formula": "CsDyBeSe3", "space_group": "P2_1/m", "property": "electric field gradients and quadrupole couplings", "method": {"name": "r²SCAN+rVV10", "program": "our DFT code", "known_error": "In our tests on 74 crystals, 83 quadrupole couplings of various elements lay typically 10% from the measured ones, and within 25% four times in five, though small ones can be far off."}, "notes": ["The gradients are for atoms at rest. Vzz is the tensor's principal value of largest size. A coupling is the size of eQVzz/h, for the isotope's tabulated quadrupole moment Q (Stone, IAEA, INDC(NDS)-0833, 2021). A site's number counts its element's sites in the structure's order.", "Any hyperfine field from the 4f moments of Dy is left out.", "The remaining notes are on the crystal's structure and ground state.", "Dy is calculated as trivalent, with its 4f electrons held in the core, so their moment and levels are left out. Its PAW file is pslibrary's, regenerated with an added f projector that was set by agreement with VASP.", "The gap in r²SCAN+rVV10 is usually too narrow, but the 4f levels that are left out, above all Pr's and Tb's, can really lie inside a wide gap, and make the real one narrower still."], "caution": "Some of these results are doubtful; see the notes after them.", "structure": {"cell": {"a": 9.788, "b": 4.011, "c": 9.72, "beta": 112.39}, "sites": [["Cs", "2e", 0.2153, 0.25, 0.2465], ["Dy", "2e", 0.6703, 0.25, 0.1417], ["Be", "2e", 0.0761, 0.25, 0.6084], ["Se", "2e", 0.1202, 0.25, 0.8477], ["Se", "2e", 0.521, 0.25, 0.8312], ["Se", "2e", 0.8342, 0.25, 0.4626]], "relaxed_in": "r²SCAN+rVV10", "starting_structure": "a calculated one from the Alexandria database"}, "values": {"sites": {"Cs": {"Vzz_1e21_V_per_m2": -8.0, "asymmetry": 0.57, "isotope": "133Cs", "quadrupole_coupling_size_MHz": 0.663, "highest_NQR_line_MHz": 0.137}, "Dy": {"Vzz_1e21_V_per_m2": null}, "Be": {"Vzz_1e21_V_per_m2": -0.28, "asymmetry": 0.21, "Vzz_axis": "at 18° to its shortest bond (to Se)", "isotope": "9Be", "quadrupole_coupling_size_MHz": 0.353, "highest_NQR_line_MHz": 0.178}, "Se1": {"Vzz_1e21_V_per_m2": 10.0, "asymmetry": 0.23}, "Se2": {"Vzz_1e21_V_per_m2": -1.9, "asymmetry": 0.07}, "Se3": {"Vzz_1e21_V_per_m2": 9.47, "asymmetry": 0.98}}}, "ground_state": {"method": "r²SCAN+rVV10", "program": "our DFT code", "energy_above_hull_meV_per_atom": 38, "magnetic_order_without_4f_moments": "none"}, "notes_on_the_results": {"notes": ["In 10²¹ V/m², Vzz comes out as +6.49 (asymmetry 0.20) at Dy. That isn't given as a value, since the 4f electrons are frozen as a round shell, which leaves out their own gradient.", "Where the asymmetry is near 1, Vzz's sign and axis say little."]}, "run_times": {"this_property": ["Our DFT code, r²SCAN+rVV10 single point with electric field gradients (12 atoms, 120 k-points): 19 s on 16 vCPUs (Intel Xeon)."]}}